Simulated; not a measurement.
{"formula": "CsTl2MnBr5", "space_group": "I4/mcm", "property": "refractive index and optical absorption", "method": {"name": "r²SCAN+U+rVV10 by independent particles, moved to HSE06's gap, without excitons, local fields, phonons or spin–orbit coupling", "program": "dft", "known_error": "We have no test on magnets, and in our tests on 54 other crystals with direct gaps over 1.2 eV, it missed the refractive index measured below the gap by 3% on average."}, "notes": ["In a magnet one shift for all transitions is crude, and those within an ion's own shell, which colour many such crystals, are missing. If p, d or f levels of Tl form a band edge, spin–orbit coupling mixes them, which can brighten a weak or forbidden transition, though not one that parity forbids, and can shrink the spread between polarisations.", "Spin–orbit coupling, which is left out, narrows the band gap by an estimated 0.30 eV, and may move the onsets by as much.", "The onsets share the error of HSE06's gap. In our tests on 44 magnetic insulators of 3d metals, HSE06 missed the measured gap, mostly an edge of absorption, by 0.7 eV on average, and was usually too wide.", "Coordinates of k are in the reciprocal axes of the conventional cell.", "The remaining notes are on the crystal's structure and ground state.", "In our tests on five chlorides and bromides, the gap in r²SCAN with a U was up to 1.5 eV too narrow.", "With spin–orbit coupling a gap in r²SCAN+U+rVV10 is usually too narrow, so it needn't be nearer the real one than the gap without.", "r²SCAN+U+rVV10 can choose the wrong magnetic order, or give one to a crystal that really has none."], "structure": {"cell": {"a": 8.842, "c": 15.357}, "sites": [["Cs", "4a", 0, 0, 0.25], ["Tl", "8h", 0.1552, 0.6552, 0], ["Mn", "4b", 0, 0.5, 0.25], ["Br", "4c", 0, 0, 0], ["Br", "16l", 0.1548, 0.6548, 0.353]], "relaxed_in": "r²SCAN+U+rVV10 (U = 1.7 eV on Mn)", "starting_structure": "a calculated one from the Alexandria database"}, "values": {"refractive_index_at_long_wavelengths": 2.01, "electronic_permittivity": 4.03, "refractive_index_at_589_nm": 2.08, "refractive_index_at_589_nm_by_polarisation": {"across c": 2.09, "along c": 2.05}, "birefringence_at_long_wavelengths": 0.03, "birefringence_at_589_nm": 0.039, "abbe_number": 19, "onset_of_direct_absorption_at_1_per_μm_eV": 4.15, "onset_above_band_gap_eV": 0.17, "onset_of_direct_absorption_at_10_per_μm_eV": 4.48, "direct_absorption_at_589_nm_per_μm": 0, "efficiency_of_an_ideal_solar_cell_0.5_μm_thick_by_direct_absorption_percent": 0.0}, "ground_state": {"method": "r²SCAN+U+rVV10", "program": "dft", "energy_above_hull_meV_per_atom": 23, "magnetic_order": "antiferromagnetic"}, "notes_on_the_results": {"notes": ["Every transition is moved up by 0.51 eV, which makes the least direct gap 3.97 eV, as in HSE06. That is also its band gap.", "The transition across r²SCAN+U+rVV10's least direct gap, at the zone-boundary point k = (0, 0, 1), is weak: its Kane energy 2|p|²/m is 0.28 eV, as a mean over polarisations (0.43 across c and 0.00 along c). That is summed over the 2 transitions within about 0.03 eV of the lowest. The first transition at that point whose mean Kane energy is 1 eV or more lies 0.31 eV higher.", "Some polarisation reaches 1 per μm at 4.08 eV, and at 4.28 eV all of them do, a spread of 0.20 eV. By axis, it is first reached at 4.08 eV across c and 4.28 eV along c.", "Up to 11 eV, the mean ε₂, smoothed by 0.1 eV, has a peak of 6.1 at 6.1 eV."]}, "run_times": {"this_property": ["HSE06 single point with band energies (18 atoms, 16 k-points, bands at 2 k-points, spin-polarised): 2.0 min on 16 vCPUs (Intel Xeon).", "r²SCAN+U+rVV10 single point with independent-particle optics (18 atoms, 75 k-points, 198 bands, k·p interpolation between the k-points, spin-polarised): 2.3 min on 16 vCPUs (Intel Xeon).", "r²SCAN+U+rVV10 single point with independent-particle optics (18 atoms, 75 k-points, 1 k-point for the optics, 52 empty bands, spin-polarised): 93 s on 16 vCPUs (Intel Xeon).", "Together these used 94 vCPU-minutes."]}}